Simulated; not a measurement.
{"formula": "Bi2TeO5", "space_group": "P2_1/c", "property": "band gap under pressure", "method": {"name": "r²SCAN, from cells of slightly less and more volume with the shape and atoms relaxed, at 0 K", "program": "dft", "known_error": "In our tests of r²SCAN on nine mostly stiff crystals without moments, the gap's dE/d ln V was on average 1.0 eV from the measured one and its dE/dP 7 meV per GPa, though a soft crystal's error per GPa can be many times that."}, "notes": ["The slopes leave out spin–orbit coupling, which can change them.", "The remaining notes are on the crystal's structure and ground state.", "With spin–orbit coupling a gap in r²SCAN is usually too narrow, so it needn't be nearer the real one than the gap without."], "caution": "The crystal's structure or ground state is in some doubt; see the notes after the results.", "structure": {"cell": {"a": 9.697, "b": 7.69, "c": 7.317, "beta": 100.2}, "sites": [["Bi", "4e", 0.0213, 0.0882, 0.2144], ["Bi", "4e", 0.3737, 0.1689, 0.0384], ["Te", "4e", 0.2736, 0.5936, 0.072], ["O", "4e", 0.1053, 0.6624, 0.8774], ["O", "4e", 0.1255, 0.0801, 0.9804], ["O", "4e", 0.2747, 0.1001, 0.3976], ["O", "4e", 0.3833, 0.0976, 0.7415], ["O", "4e", 0.4073, 0.7289, 0.9864]], "relaxed_in": "r²SCAN", "starting_structure": "a calculated one from the Alexandria database"}, "values": {"gap_slope_with_pressure_meV_per_GPa": -164, "gap_slope_with_log_volume_eV": 5.11, "least_direct_gap_slope_with_log_volume_eV": 4.57, "hydrostatic_bulk_modulus_GPa": 31.2}, "ground_state": {"method": "r²SCAN", "program": "dft", "energy_above_hull_meV_per_atom": 111, "band_gap_eV": 2.41, "band_gap_with_spin_orbit_eV": 2.18, "magnetic_order": "none"}, "notes_on_the_results": {"notes": ["With 2% less and more volume (steps of 0.02 in ln V), and the shape and atoms relaxed, the pressure changes by +0.67 and −0.58 GPa, which is a bulk modulus of 31.2 GPa. Each 1% of volume changes a by −0.01%, b by 0.39% and c by 0.67%, and the angles too.", "The r²SCAN gap changes by −99 meV when squeezed and by +105 meV when stretched, so dE/d ln V is 5.11 eV and dE/dP is −163.6 meV per GPa.", "The least direct gap changes by −87 meV when squeezed and by +95 meV when stretched, so its dE/d ln V is 4.57 eV and its dE/dP is −146.3 meV per GPa.", "The remaining notes are on the crystal's structure and ground state.", "The crystal lies 111 meV per atom above another structure of this formula, a measured one (COD 9013141) in space group Aem2.", "The ground state's band edges weren't searched for again with spin–orbit coupling, so its gap with that may be too wide.", "Without spin–orbit coupling, a wide gap in r²SCAN of an oxide of Bi is typically within about 10% of the measured edge of absorption."]}, "run_times": {"this_property": ["r²SCAN relaxation in a fixed cell, 9 runs (32 atoms, 72 k-points): from 40 s to 2.9 min (both of those: 9 steps) on 16 vCPUs, summing to 14 min.", "r²SCAN single point with band energies, 3 runs (32 atoms, bands at 44 k-points): from 26 s (3×3×3 k-mesh) to 34 s (24 k-points) on 16 vCPUs (Intel Xeon), summing to 88 s.", "Together these used 4.1 vCPU-hours."]}}